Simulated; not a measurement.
{"property": "energy of a planar fault", "host": "InN", "host_structure": "wurtzite", "fault": "I1 stacking fault on (0 0 0 1)", "condition": "+2% of biaxial strain", "series": ["The I1 stacking fault on (0 0 0 1) in wurtzite InN, by biaxial strain"], "definition": "The energy is the excess over the perfect crystal, for each unit of the fault's area. The strain lies in the fault's plane, and the crystal is free along the normal.", "method": "r²SCAN, with plane waves and PAW, in a periodic cell of 34 atoms with no vacuum, and one fault in its 48 Å. The stacking defines the structure, so none was searched for. The atoms and the cell relaxed along the normal, keeping the threefold symmetry. The plane waves faded out smoothly about a cutoff of 510 eV, with Gaussian smearing of 0.01 eV, and energies are taken to zero width. It was relaxed on 8×8×1 (generalised) k-points, and its energy is on 13×13×1 (generalised). The DFT code's search for lower electronic states ran on each final structure, and included magnetic ones. HSE06, PBEsol and LDA repeated it as single points on r²SCAN's structures, at 480, 480 and 480 eV. The structures were scaled by 0.998 for PBEsol and 0.988 for LDA, which brings the pure host to that functional's own volume. HSE06 took the coarser mesh, and its energies add r²SCAN's change from that to the finer one. TASK gave band edges alone. There is no spin–orbit coupling, and no vibration or temperature. Neighbours are listed out to 2.64 Å, or to 1.22 times the nearest one's distance if that is more.", "known_errors": "Against measured intrinsic, I2 and single Shockley faults in 20 semiconductors, the median error was 10% (6 mJ/m²) in r²SCAN, 11% in HSE06, 18% in PBEsol and 29% in LDA. r²SCAN missed by a factor of 1.7 to 4.6 in ZnO, where it was low, and in GaN, InN, BeO, ZnS and ZnSe, where it was high. Other stackings' energies weren't checked. Cells half as long again moved 14 faults' energies by 1.2 mJ/m² (0.5%) on average, and at most by 9 (2.5%). The effect of strain or of carriers hasn't been checked against measurements.", "fault_energy_mJ_per_m2": {"r2SCAN": 56.0, "HSE06": 66.9, "PBEsol": 46.4, "LDA": 46.5}, "agreement": "The methods agree on the sign. They span 20.5, or 38% of their mean size.", "band_edges": {"about": "These are one-electron levels of the repeated cell, with no exciton. Each shift is from the perfect crystal's edge, aligned by the atoms' potentials midway between faults, and a narrowing over the gap means that the bands overlap. r²SCAN looked for the edges at the crystal's valleys and along lines of the plane's zone, and the other functionals took its best k-points, which are in the cell's first two reciprocal vectors. A share is a level's within 5 Å of a fault's middle, where 24% of the atoms lie. A level that the fault binds weakly or repels depends on the faults' spacing, and on the field that their steps of potential leave between them. A shift away from the gap comes from the repetition, and a lone fault has none. Against 12 measured falls of an exciton's energy at stacking faults, HSE06's narrowing had a median error of 23% (0.03 eV). It was within 15% for six of seven faults in 4H-SiC and 78% too large for the (4,1) fault, and 31 to 52% too small in GaN, ZnO and GaAs. Other boundaries' levels weren't checked. Cells half as long again moved five narrowings by 0.02 eV (14%) on average, and more than doubled 3C-SiC's, which is polar.", "HSE06": {"perfect_gap_eV": 0.573, "narrowing_eV": 0.027, "last_filled_level": {"shift_eV": 0.007, "share_near_a_fault": 0.24, "k_in_the_plane": [0.0, 0.0]}, "first_empty_level": {"shift_eV": -0.02, "share_near_a_fault": 0.26, "k_in_the_plane": [0.0, 0.0]}}, "r2SCAN": {"perfect_gap_eV": 0.116, "narrowing_eV": 0.081, "last_filled_level": {"shift_eV": 0.078, "share_near_a_fault": 0.25, "k_in_the_plane": [0.025, 0.0]}, "first_empty_level": {"shift_eV": -0.003, "share_near_a_fault": 0.24, "k_in_the_plane": [0.0, 0.0]}}, "TASK": {"perfect_gap_eV": 0.5, "narrowing_eV": 0.029, "last_filled_level": {"shift_eV": 0.007, "share_near_a_fault": 0.24, "k_in_the_plane": [0.0, 0.0]}, "first_empty_level": {"shift_eV": -0.023, "share_near_a_fault": 0.26, "k_in_the_plane": [0.0, 0.0]}}, "agreement_on_the_narrowing": "The methods agree on the sign. They span 0.054, or 118% of their mean size."}, "rise_in_an_electron's_potential_energy_across_the_fault_towards_the_cation_face_eV": {"r2SCAN": -0.136, "HSE06": -0.161, "PBEsol": -0.118, "LDA": -0.122}, "at_the_fault_r2SCAN": {"energy_for_each_cell_of_the_plane_meV": 39.7, "area_of_that_cell_ang2": 11.34, "on_the_coarser_mesh_mJ_per_m2": 56.1, "expansion_along_the_normal_ang": 0.032, "layers_by_cubic_or_hexagonal_stacking": "hhhhhhhhchhhhhhhh", "nearest_inequivalent_atoms": [{"element": "N", "height_ang": -4.55, "stacking": "hexagonal", "neighbours_ang": "1 In at 2.178, 3 In at 2.184", "bader_charge_e": -1.55}, {"element": "In", "height_ang": -3.92, "stacking": "hexagonal", "neighbours_ang": "1 N at 2.178, 3 N at 2.184", "bader_charge_e": 1.55}, {"element": "N", "height_ang": -1.74, "stacking": "hexagonal", "neighbours_ang": "1 In at 2.178, 3 In at 2.185", "bader_charge_e": -1.54}, {"element": "In", "height_ang": -1.1, "stacking": "cubic", "neighbours_ang": "4 N at 2.186", "bader_charge_e": 1.54}, {"element": "N", "height_ang": 1.09, "stacking": "cubic", "neighbours_ang": "4 In at 2.187", "bader_charge_e": -1.53}, {"element": "In", "height_ang": 1.74, "stacking": "hexagonal", "neighbours_ang": "1 N at 2.178, 3 N at 2.187", "bader_charge_e": 1.53}, {"element": "N", "height_ang": 3.92, "stacking": "hexagonal", "neighbours_ang": "1 In at 2.178, 3 In at 2.184", "bader_charge_e": -1.55}, {"element": "In", "height_ang": 4.55, "stacking": "hexagonal", "neighbours_ang": "1 N at 2.179, 3 N at 2.184", "bader_charge_e": 1.55}]}, "perfect_crystal_r2SCAN": {"space_group": "P6_3mc (186)", "unstrained_cell_to_which_the_indices_refer": {"a_ang": 3.548, "b_ang": 3.548, "c_ang": 5.722, "alpha": 90.0, "beta": 90.0, "gamma": 120.0}, "bulk_modulus_at_fixed_shape_and_sites_GPa": 140, "unstrained_gap_eV": 0.08, "stress_xx_yy_zz_GPa_tension_positive": [4.9, 4.9, 0.0], "atoms": [{"element": "N", "neighbours_ang": "4 In at 2.182", "bader_charge_e": -1.55}, {"element": "In", "neighbours_ang": "4 N at 2.182", "bader_charge_e": 1.55}]}, "structure_r2SCAN": {"space_group": "R3m (160)", "cell_ang": [[3.619, 0.0, 0.0], [1.809, 3.134, 0.0], [-1.809, 1.045, 47.874]], "atoms_ang": ["In 0.000 0.000 -0.015", "N 1.809 3.134 2.164", "In 3.619 2.089 2.799", "N 3.619 2.089 4.978", "In 1.809 3.134 5.614", "N 1.809 3.134 7.793", "In 3.619 2.089 8.429", "N 3.619 2.089 10.608", "In 1.809 3.134 11.244", "N 1.809 3.134 13.423", "In 3.619 2.089 14.059", "N 3.619 2.089 16.237", "In 1.809 3.134 16.874", "N 1.809 3.134 19.052", "In 3.619 2.089 19.689", "N 3.619 2.089 21.866", "In 1.809 3.134 22.508", "N 1.809 3.134 24.696", "In 1.809 1.045 25.341", "N 1.809 1.045 27.519", "In 1.809 3.134 28.155", "N 1.809 3.134 30.334", "In 1.809 1.045 30.970", "N 1.809 1.045 33.149", "In 1.809 3.134 33.785", "N 1.809 3.134 35.964", "In 1.809 1.045 36.600", "N 1.809 1.045 38.779", "In 1.809 3.134 39.415", "N 1.809 3.134 41.593", "In 1.809 1.045 42.229", "N 1.809 1.045 44.408", "In 1.809 3.134 45.044", "N 1.809 3.134 47.223"]}, "run_times": ["r²SCAN relaxation of the perfect crystal, in the DFT code (4 atoms): 14 s on 8 vCPUs (AMD EPYC).", "r²SCAN relaxation of a fault, with single points of it and of the perfect crystal, in the DFT code (34 atoms): 485 s on 16 vCPUs (Intel Xeon).", "HSE06 single points on r²SCAN's structures, in the DFT code (34 atoms): 1,445 s on 16 vCPUs (Intel Xeon).", "PBEsol search for the perfect crystal's volume, in the DFT code (4 atoms): 5 s on 8 vCPUs (AMD EPYC).", "PBEsol single points on r²SCAN's structures, in the DFT code (34 atoms): 313 s on 16 vCPUs (Intel Xeon).", "LDA search for the perfect crystal's volume, in the DFT code (4 atoms): 6 s on 8 vCPUs (AMD EPYC).", "LDA single points on r²SCAN's structures, in the DFT code (34 atoms): 276 s on 16 vCPUs (Intel Xeon).", "TASK single points on r²SCAN's structures, in the DFT code (34 atoms): 349 s on 16 vCPUs (Intel Xeon 6975P-C)."]}